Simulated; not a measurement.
{"formula": "CaO", "space_group": "Fm-3m", "property": "an insulator's gap by GW with its levels iterated, and r²SCAN's screening held", "method": {"name": "evGW₀, starting from the crystal as relaxed in r²SCAN", "program": "VASP 6.6.1; our DFT code", "as_run": ["evGW₀, by VASP on top of our DFT code's G₀W₀, on the structure that r²SCAN relaxed in our DFT code, without spin–orbit coupling or phonons. The levels in G are iterated, while the orbitals and the screening stay r²SCAN's."], "by_quantity": ["band gap, least direct gap: evGW₀"], "in_general": "The quasiparticle levels are put back into the Green's function until they reproduce themselves, while the orbitals and the screening stay r²SCAN's. That suits s and p semiconductors, and fails where r²SCAN's bands are poor. Spin–orbit coupling and phonons are left out. On nine simple solids it missed measured gaps, with phonons' effect removed, by 0.1 eV on average and 0.4 at worst. Our DFT code calculates the first step and VASP the further cycles. Our own scripts extrapolate the first step in plane waves and k-points, add the cycles' change, and interpolate onto denser bands."}, "notes": ["evGW₀, by VASP on top of our DFT code's G₀W₀, on the structure that r²SCAN relaxed in our DFT code, without spin–orbit coupling or phonons. The levels in G are iterated, while the orbitals and the screening stay r²SCAN's.", "Convergence: the first step is our DFT code's, extrapolated in its k-mesh and basis. What the cycles add to it is VASP's, on 64 k-points with the screening cut off at 100 eV. The numerical error is about ±0.09 eV, its largest part from the first step's extrapolations."], "values": {"band_gap_by_evGW₀_in_eV": 6.81, "least_direct_gap_by_evGW₀_in_eV": 7.28}, "structure": {"cell": {"a": 4.795}, "sites": [["Ca", "4a", 0, 0, 0], ["O", "4b", 0.5, 0.5, 0.5]], "relaxed_in": "r²SCAN", "starting_structure": "a measured one from the Crystallography Open Database"}, "notes_on_the_results": {"notes": ["Band gap by evGW₀: 6.81 eV, indirect, from Γ to X. The least direct gap is 7.28 eV, at X.", "Between the two edge states r²SCAN gives a gap of 4.20 eV, one step of GW from it gives 6.45 and evGW₀ gives 6.81.", "One step keeps only the share Z of the correction, 0.77 at the top and 0.84 at the bottom, and iterating the levels restores part of the rest."], "on_the_method": {"caveats": ["The numerical error is about ±0.09 eV, its largest part from the first step's extrapolations."], "uncertainty_of_the_calculation": {"band gap": "0.09 eV"}}}, "run_times": {"this_calculation": ["Our DFT code, G₀W₀@r²SCAN quasiparticle energies with their ground state, 6 runs (2 atoms): from 1 s (16 k-points, 71 bands, 100 eV screening cutoff) to 34 s (16 k-points, 928 bands, 600 eV screening cutoff) on 4 vCPUs (Intel Xeon), summing to 81 s.", "Our DFT code, r²SCAN single point with band energies (2 atoms, 7×7×7 k-mesh, bands at 13 k-points): 2 s on 4 vCPUs (Intel Xeon)."]}}